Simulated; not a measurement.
{"formula": "Ba2In5P5", "space_group": "Pnma", "property": "surface energy and band edges", "of": {"face": "(1 0 0)", "termination": "Ba, with Ba at 0.38 Å and P at 1.12 Å beneath it as cut"}, "method": {"name": "r²SCAN+rVV10 on a slab, with HSE06 for the band edges that are marked so", "program": "dft", "known_error": "In our tests on ten faces, ionisation energies were on average 0.4 eV off in HSE06 and 0.8 in r²SCAN, and up to 1.1 and 1.7 too low (MgO), and seven faces' affinities 0.3 and 0.4 eV off on average, and up to 0.9 and 1.2; the surface energy is untested."}, "notes": ["The band edges are the crystal's own, and leave out the face's states in the gap.", "The cut breaks 16.4 Ba–P (3.23 to 3.51 Å) bonds per nm², for the two new faces together.", "The slab is bare and stoichiometric. A learned potential (PET-OMat) chose its cut and starting positions, from which r²SCAN+rVV10 relaxed it, with its middle held. A reconstruction may have been missed."], "caution": "The crystal's structure or ground state is in some doubt; see the notes after the results.", "values": {"surface_energy_J_per_m2": 0.77, "ionisation_energy_eV": 2.21, "electron_affinity_eV": 1.62, "ionisation_energy_hse06_eV": 2.29, "electron_affinity_hse06_eV": 1.43, "gap_at_face_eV": 0.49, "empty_surface_states_below_conduction_bottom_eV": 0.1, "tensile_surface_stress_averaged_over_directions_N_per_m": 0.0, "outer_atoms_move_out_from_slab_middle_A": {"Ba": -0.31}}, "structure": {"cell": {"a": 17.316, "b": 4.17, "c": 17.519}, "sites": [["Ba", "4c", 0.0196, 0.25, 0.1216], ["Ba", "4c", 0.0415, 0.25, 0.63], ["In", "4c", 0.1576, 0.25, 0.3102], ["In", "4c", 0.1717, 0.25, 0.9412], ["In", "4c", 0.2897, 0.25, 0.6258], ["In", "4c", 0.3134, 0.25, 0.2767], ["In", "4c", 0.3298, 0.25, 0.9725], ["P", "4c", 0.084, 0.25, 0.4412], ["P", "4c", 0.1046, 0.25, 0.8088], ["P", "4c", 0.3025, 0.25, 0.1249], ["P", "4c", 0.3849, 0.25, 0.5116], ["P", "4c", 0.3917, 0.25, 0.7353]], "relaxed_in": "r²SCAN+rVV10", "starting_structure": "a measured one from the Crystallography Open Database", "slab": {"atoms": 96, "thickness_A": 34.6, "surface_cell": {"a": 4.17, "b": 17.52, "gamma": 90.0}}}, "ground_state": {"method": "r²SCAN+rVV10", "program": "dft", "energy_above_hull_meV_per_atom": 0, "magnetic_order": "none"}, "notes_on_the_results": {"notes": ["The remaining notes are on the crystal's structure and ground state.", "At its size, the gap in r²SCAN+rVV10 is typically 20 to 40% too narrow, by our tests, and can be under half the real one."]}, "run_times": {"this_property": ["The learned potential PET-OMat, first guess at the structure, which DFT may not use (48 atoms): 15 s on 4 vCPUs (AMD EPYC).", "The learned potential PET-OMat, screening and relaxations of candidate slabs, 4 runs: from 2.3 min (at most 128 atoms, 1 face) to 11 min (at most 200 atoms, 4 faces) on 16 vCPUs (AMD EPYC), summing to 25 min.", "r²SCAN+rVV10 relaxation in a fixed cell, 7 runs (cell with vacuum): from 55 s (48 atoms, 12 k-points, 6 steps) to 3.7 min (96 atoms, 12 k-points, 6 steps) on 16 vCPUs (AMD EPYC), summing to 17 min.", "r²SCAN+rVV10 relaxation in a fixed cell (48 atoms, 12 k-points, cell with vacuum, 4 steps): 5 s on one H100 GPU.", "r²SCAN+rVV10 single point, 2 runs: 4 s (48 atoms, 35 k-points) and 5 s (96 atoms, 7 k-points, cell with vacuum) on one H100 GPU.", "r²SCAN+rVV10 single point, 12 runs: from 13 s (48 atoms, 4 k-points, cell with vacuum) to 9.7 min (96 atoms, 52 k-points, cell with vacuum) on 16 vCPUs, summing to 24 min.", "r²SCAN+rVV10 single point, 4 runs (48 atoms): from 44 s (28 k-points) to 1.8 min (14 k-points, cell with vacuum) on 4 vCPUs, summing to 4.9 min.", "r²SCAN+rVV10 single point with band energies, 5 runs: from 22 s (48 atoms, 24 k-points, bands at 1 k-point) to 7.4 min (144 atoms, 7 k-points, bands at 15 k-points, cell with vacuum) on 16 vCPUs, summing to 23 min.", "HSE06 single point with band energies (48 atoms, 5 k-points, bands at 1 k-point): 36 s on 32 vCPUs (AMD EPYC).", "HSE06 single point, 4 runs (4 k-points, cell with vacuum): from 74 s (48 atoms) to 11 min (96 atoms) on 16 vCPUs (AMD EPYC), summing to 16 min.", "Together these used 29 vCPU-hours and 13 s of an H100.", "These runs were for 4 cuts of its faces together."]}}